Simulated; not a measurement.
{"formula": "CaBi2S2F4", "space_group": "I4/mmm", "property": "band gap", "method": {"name": "HSE06, without phonons or spin–orbit coupling, but for the values that name the coupling", "program": "dft", "known_error": "In our tests on 56 compounds of Tl, Pb or Bi, HSE06 without spin–orbit coupling missed the measured gap by 0.5 eV on average, and was usually too wide."}, "notes": ["HSE06's band edges were sought on its k-mesh, at points where the ground state's bands lie at or near their edges, and where its own levels pointed to a narrower gap. So a place that symmetry doesn't fix is usually taken from those bands, and is only rough.", "The change that spin–orbit coupling makes to the gap is from HSE06 made self-consistent with it.", "In our tests on 16 gaps under 4 eV, HSE06 with the coupling was 0.2 eV narrower than measured on average, and it can be 1 eV narrower in an ionic crystal.", "Coordinates of k are in the reciprocal axes of the conventional cell."], "structure": {"cell": {"a": 3.906, "c": 19.394}, "sites": [["Ca", "2a", 0, 0, 0], ["Bi", "4e", 0, 0, 0.3451], ["S", "4e", 0, 0, 0.1995], ["F", "8g", 0, 0.5, 0.0689]], "relaxed_in": "r²SCAN", "starting_structure": "a calculated one, made by putting other elements into a structure from the Materials Project or the Crystallography Open Database and relaxing it with the learned potential PET-OMat"}, "values": {"band_gap_eV": 2.83, "gap_type": "indirect", "valence_top_at": "near k = (0.35, 0, 1)", "conduction_bottom_at": "zone-boundary point k = (0, 0, 1)", "least_direct_gap_eV": 2.95, "least_direct_gap_at": "near k = (0.38, 0, 0)", "band_gap_with_spin_orbit_eV": 1.95, "least_direct_gap_with_spin_orbit_eV": 1.99}, "ground_state": {"method": "r²SCAN", "program": "dft", "energy_above_hull_meV_per_atom": 22, "band_gap_eV": 2.37, "band_gap_with_spin_orbit_eV": 1.62, "magnetic_order": "none"}, "run_times": {"this_property": ["HSE06 single point with band energies, 2 runs (9 atoms): 10 s (25 k-points, bands at 3 k-points) and 15 s (64 k-points, bands at 5 k-points) on 16 vCPUs (AMD EPYC).", "HSE06+SOC single point with band energies (9 atoms, 25 k-points, bands at 3 k-points): 39 s on 16 vCPUs (AMD EPYC).", "Together these used 17 vCPU-minutes."]}}